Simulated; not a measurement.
{"formula": "CaLaBi6", "space_group": "P4/mmm", "property": "surface energy and work function", "of": {"face": "(1 0 0)", "terminations": ["half a plane of Bi, with CaLaBi2 at 2.46 Å beneath it as cut", "half a plane of Bi, with CaLaBi2 at 2.46 Å beneath it as cut"]}, "method": {"name": "r²SCAN+rVV10 on a slab", "program": "dft", "known_error": "In our r²SCAN tests, work functions were 0.2 eV too low on average and up to 0.7 (37 faces of 16 crystals), and five elements' mean surface energies within 21% of measurement; compounds' are untested."}, "notes": ["The surface stress is rough: in our test on one face of a metal, it went from 0.8 to 1.9 N/m with the mesh and the thickness.", "The cut leaves half of one plane on each side, and a face that ends in a whole plane can have very different values.", "The cut breaks 24.2 Bi–Bi (3.49 to 3.55 Å), 8.1 Ca–Bi (3.49 Å) and 8.1 La–Bi (3.49 to 3.55 Å) bonds per nm², for the two new faces together.", "The slab's two sides end in the same planes, but their atoms may lie differently, so its energy and stress are their means, and any pair of numbers has one for each.", "The slab is bare and stoichiometric. A learned potential (PET-OMat) chose its cut and starting positions, from which r²SCAN+rVV10 relaxed it, with its middle held. A reconstruction may have been missed, and no other thickness was tried.", "The values leave out spin–orbit coupling."], "values": {"mean_surface_energy_J_per_m2": 0.68, "work_function_eV": [4.06, 4.03], "mean_tensile_surface_stress_averaged_over_directions_N_per_m": 1.3, "outer_atoms_move_out_from_slab_middle_A": [{"Bi": {"least": -0.05, "greatest": 0.1}}, {"Bi": -0.01}]}, "structure": {"cell": {"a": 4.929, "c": 10.043}, "sites": [["Ca", "1a", 0, 0, 0], ["La", "1b", 0, 0, 0.5], ["Bi", "1c", 0.5, 0.5, 0], ["Bi", "1d", 0.5, 0.5, 0.5], ["Bi", "4i", 0, 0.5, 0.2458]], "relaxed_in": "r²SCAN+rVV10", "starting_structure": "a calculated one from the Alexandria database", "slab": {"atoms": 24, "thickness_A": 14.8, "surface_cell": {"a": 4.93, "b": 10.04, "gamma": 90.0}}}, "ground_state": {"method": "r²SCAN+rVV10", "program": "dft", "energy_above_hull_meV_per_atom": 39, "magnetic_order": "none"}, "notes_on_the_results": {"notes": ["Another cut of this face gives 0.62 J/m², as the mean of its two sides.", "The remaining notes are on the crystal's structure and ground state.", "Spin–orbit coupling takes the ground state's density of states at the Fermi level from 0.48 to 0.60 per eV per atom."]}, "run_times": {"this_property": ["The learned potential PET-OMat, first guess at the structure, which DFT may not use (8 atoms): 8 s on 4 vCPUs (AMD EPYC).", "The learned potential PET-OMat, screening and relaxations of candidate slabs, 3 runs (at most 112 atoms): from 25 s (1 face) to 2.9 min (13 faces) on 16 vCPUs (AMD EPYC), summing to 3.8 min.", "r²SCAN+rVV10 relaxation in a fixed cell, 6 runs (cell with vacuum): from 21 s (16 atoms, 64 k-points, 4 steps) to 2.8 min (32 atoms, 36 k-points, 6 steps) on 16 vCPUs, summing to 7.8 min.", "r²SCAN+rVV10 single point, 11 runs: from 9 s (8 atoms, 847 k-points) to 65 s (32 atoms, 40 k-points, cell with vacuum) on 16 vCPUs, summing to 6.6 min.", "Together these used 4.9 vCPU-hours.", "These runs were for 6 cuts of its faces together."]}}